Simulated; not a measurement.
{"formula": "BaCa3Zn4", "space_group": "P4/mmm", "property": "electric field gradients and quadrupole couplings", "method": {"name": "r²SCAN", "program": "dft", "known_error": "In our tests on 74 crystals, 83 quadrupole couplings of various elements lay typically 10% from the measured ones, and within 25% four times in five, though small ones can be far off."}, "notes": ["The gradients are for atoms at rest. Vzz is the tensor's principal value of largest size. A coupling is the size of eQVzz/h, for the isotope's tabulated quadrupole moment Q (Stone, IAEA, INDC(NDS)-0833, 2021). A site's number counts its element's sites in the structure's order."], "caution": "Some of these results are doubtful; see the notes after them.", "structure": {"cell": {"a": 5.369, "c": 7.449}, "sites": [["Ba", "1a", 0, 0, 0], ["Ca", "1b", 0, 0, 0.5], ["Ca", "1c", 0.5, 0.5, 0], ["Ca", "1d", 0.5, 0.5, 0.5], ["Zn", "4i", 0, 0.5, 0.2774]], "relaxed_in": "r²SCAN", "starting_structure": "a calculated one from the Alexandria database"}, "values": {"sites": {"Ba": {"Vzz_1e21_V_per_m2": 2.87, "asymmetry": 0.0, "isotope": "137Ba", "quadrupole_coupling_size_MHz": 16.4, "highest_NQR_line_MHz": 8.18}, "Ca1": {"Vzz_1e21_V_per_m2": 2.04, "asymmetry": 0.0, "isotope": "43Ca", "quadrupole_coupling_size_MHz": 2.01, "highest_NQR_line_MHz": 0.43}, "Ca2": {"Vzz_1e21_V_per_m2": -1.11, "asymmetry": 0.0, "isotope": "43Ca", "quadrupole_coupling_size_MHz": 1.09, "highest_NQR_line_MHz": 0.234}, "Ca3": {"Vzz_1e21_V_per_m2": 0.36, "asymmetry": 0.0, "isotope": "43Ca", "quadrupole_coupling_size_MHz": 0.353, "highest_NQR_line_MHz": 0.076}, "Zn": {"Vzz_1e21_V_per_m2": 1.39, "asymmetry": 0.61, "Vzz_axis": "at right angles to c", "isotope": "67Zn", "quadrupole_coupling_size_MHz": 4.11, "highest_NQR_line_MHz": 1.16}}}, "ground_state": {"method": "r²SCAN", "program": "dft", "energy_above_hull_meV_per_atom": 69, "magnetic_order": "none"}, "notes_on_the_results": {"notes": ["At Ba, Ca1, Ca2 and Ca3, a coarser mesh of k-points may change the gradient by up to a quarter, or by 0.04 × 10²¹ V/m² where it is small."]}, "run_times": {"this_property": ["r²SCAN single point with electric field gradients (8 atoms, 1,792 k-points): 12 s on 16 vCPUs (AMD EPYC).", "r²SCAN single point with electric field gradients (8 atoms, 864 k-points): 26 s on 4 vCPUs (AMD EPYC).", "Together these used 4.9 vCPU-minutes."]}}